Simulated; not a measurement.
{"material": "amorphous SiO₂/largely crystalline HfO₂ with an oxide layer of 75% Ga and 25% Sm", "family": "dipole layers between amorphous silica and largely crystalline hafnia", "design": {"dopant": "Ga", "codopant": "Sm", "share": 25}, "added_cations_1e14_per_cm2": {"Ga": 5.44, "Sm": 1.81}, "method": "Learned potentials made this structure. NEP89 quenched the two films, and PET-MAD relaxed them, and then, with every mass set to 25 u, melted the middle of the stack at 5000 K, held it at 3200 K for 4.5 ps, cooled it to 1400 K in 9 ps and then to 100 K, and relaxed it. r²SCAN in our DFT code at 500 eV (PAW, Γ point, dipole correction) then relaxed it for up to 12 steps, towards 0.12 eV/Å. Atoms tagged 0 stayed where the potentials put them, and those tagged 2 moved as one body. The undoped stacks' and crystalline oxides' values were calculated beforehand in our DFT code, with the same PAW files. A threshold shift is the vacuum step of a blank, which is the same stack with a layer of HfO₂, less this stack's. The learned potential is poor for open 4f shells, so it melted Y in place of Sm, and only the DFT relaxation tells the two apart. There Sm is trivalent, with its 4f electrons held in the core, so their levels are left out of the gap.", "check_against_measurements": "This method missed its check: for six elements, differences between mean shifts were 0.32 V off, where 0.25 was allowed and predicting no change gives 0.44. That supports a large change's direction, and not its size. The other quantities are unchecked. No measured shift was compared for Ga. No measured shift was compared for Sm.", "limits": "There is no silicon channel, gate metal or fixed charge, and the layer was put at the interface by hand. The potentials have no explicit long-range electrostatics. PET-MAD's energies favour large dipoles more than r²SCAN's do, so it probably exaggerates differences between layers. The slab's free faces can set its gap. The melt's height is fixed by an assumed volume for each oxide, which the added thickness mostly repeats.", "note": "This is one small glass. Its step scatters from glass to glass by 0.6 to 1.2 V, depending on the layer, so only the mean of many is a prediction. A state's shares are as our DFT code divides it among the atoms, and another division would give other shares.", "caution": "Some of these results are doubtful; see the notes after them.", "zero_of_the_shifts": "The blank only adds HfO₂ to HfO₂, which should shift nothing, yet its vacuum step lies 0.26 ± 0.05 V from that of the stack with no layer, for an unknown cause. So the zero of these shifts is unsure by about that much, and those from the blank were mostly more negative than the measured ones. This layer's mean shift is negative from the blank and positive from the stack with no layer, so the calculation doesn't show which way it moves a threshold.", "threshold_shift_of_all_cells_V": {"mean": -0.118, "standard_error": 0.086, "cells": 127, "mean_from_the_stack_with_no_layer": 0.145}, "r2SCAN": {"vacuum_step_hafnia_less_silica_eV": -2.948, "slab_gap_eV": 2.694, "highest_filled_state_shares": {"O": 0.95, "Si": 0.04, "Hf": 0.0, "Sm": 0.01, "Ga": 0.0}, "lowest_empty_state_shares": {"O": 0.44, "Si": 0.0, "Hf": 0.56, "Sm": 0.0, "Ga": 0.0}, "threshold_shift_V": 1.36, "largest_force_left_eV_per_angstrom": 0.066, "dopants": {"Ga": {"effective_coordination_number": 4.36, "oxygen_bond_angstrom": 1.889, "share_of_its_oxygens_on_Si": 0.45, "share_of_its_oxygens_on_Hf": 0.55}, "Sm": {"effective_coordination_number": 5.63, "oxygen_bond_angstrom": 2.333, "share_of_its_oxygens_on_Si": 0.67, "share_of_its_oxygens_on_Hf": 0.33}}, "Si_O_Si_bridges": 40, "oxygens_on_one_Si": 16, "O_O_bonds": 0}, "structure_from_the_learned_potentials": {"cell_angstrom": [10.5, 10.5, 29.0], "elements": "O Si O O Si O O O O O O O Si Si O O Si Si O O Si O O O O O O Si Si O Si Si O Si Si Si O Si O O O Si Si O O O O O Si Si O O Si Si O O O O O O Si O O O O Si O O O O Si O O O O Hf O O Hf O O O O O O O Hf O O O O O O Hf O O O O Hf O O O Hf Hf O O Hf Hf O O O O O O O O Hf O Hf O Hf Hf O Hf O Hf O Hf O Hf Hf O Hf O O Hf O Hf Hf O O Hf O Hf Sm O Ga O Ga O Ga O O Ga O O O Ga O O O O Ga Sm", "tags": "11101010001001110000010010011111101100010101111100010010000101001011001012222211221111222121212211221211112221111112122212222121211121212221121111111111111111111111", "positions_angstrom": [[2.167, 5.282, 10.157], [1.861, 6.498, 11.152], [10.319, 1.407, 10.744], [10.174, 3.996, 5.353], [8.593, 2.164, 13.884], [6.128, 1.006, 5.831], [5.604, 1.483, 10.252], [4.032, 7.667, 8.454], [0.287, 7.834, 7.669], [8.171, 8.088, 8.019], [8.218, 1.848, 12.322], [9.475, 1.37, 5.744], [5.433, 10.312, 6.725], [2.894, 4.005, 9.536], [9.859, 8.492, 10.02], [8.094, 3.713, 13.977], [9.619, 8.668, 8.419], [2.504, 10.096, 6.987], [2.319, 4.42, 5.732], [2.261, 8.677, 6.185], [0.765, 8.012, 6.125], [6.762, 6.916, 10.022], [1.303, 0.606, 6.614], [10.314, 9.224, 5.514], [8.411, 7.361, 11.929], [5.412, 8.695, 6.408], [7.575, 3.194, 5.655], [0.441, 4.494, 16.066], [3.65, 10.225, 12.024], [4.148, 3.664, 10.497], [6.918, 6.756, 11.612], [8.774, 1.004, 11.06], [10.069, 4.007, 9.956], [4.936, 7.294, 7.15], [4.639, 2.314, 11.202], [0.554, 2.847, 10.587], [6.409, 2.52, 7.957], [6.594, 1.3, 9.019], [6.242, 6.45, 7.597], [1.823, 2.779, 9.561], [8.523, 5.543, 8.577], [9.373, 8.665, 11.596], [10.264, 0.127, 6.398], [8.053, 1.31, 9.646], [0.968, 3.386, 12.032], [3.428, 1.306, 11.587], [7.115, 5.213, 12.108], [2.352, 9.713, 12.753], [9.132, 2.937, 6.062], [0.816, 5.0, 5.985], [6.099, 10.469, 8.208], [2.013, 7.797, 10.181], [6.217, 2.586, 6.332], [9.75, 4.507, 8.451], [0.521, 6.424, 12.038], [9.269, 3.171, 7.666], [0.504, 5.069, 7.583], [4.152, 6.164, 6.274], [0.719, 6.55, 5.421], [4.052, 9.353, 10.691], [3.755, 4.588, 6.504], [1.875, 3.95, 16.524], [2.544, 9.824, 8.579], [3.454, 4.271, 8.068], [8.446, 9.985, 11.45], [7.463, 6.754, 8.59], [5.373, 2.678, 12.603], [5.792, 7.547, 12.397], [3.888, 0.28, 6.584], [4.923, 3.544, 6.006], [3.197, 8.642, 9.491], [9.679, 10.195, 7.861], [2.359, 6.577, 18.143], [2.774, 2.521, 21.627], [0.048, 2.513, 21.822], [4.178, 7.762, 22.117], [2.806, 0.764, 23.578], [8.058, 0.765, 23.578], [6.108, 1.913, 16.728], [5.382, 8.08, 16.512], [0.042, 6.009, 21.826], [8.052, 4.264, 23.593], [4.583, 5.542, 16.936], [4.852, 10.451, 13.181], [0.331, 4.412, 14.456], [9.916, 3.527, 16.938], [9.425, 4.26, 22.117], [2.802, 4.261, 23.587], [0.367, 0.758, 23.637], [7.992, 6.366, 14.721], [2.765, 6.007, 21.63], [5.8, 2.32, 19.014], [8.015, 6.007, 21.632], [5.68, 4.573, 18.314], [8.024, 2.523, 21.631], [0.048, 9.508, 21.818], [3.715, 0.674, 20.087], [4.29, 3.005, 17.347], [1.516, 2.512, 23.209], [8.055, 7.76, 23.582], [2.023, 1.13, 18.37], [5.613, 7.767, 23.647], [3.684, 4.199, 15.554], [8.543, 10.393, 16.202], [7.271, 6.135, 17.751], [1.601, 3.531, 19.221], [4.178, 4.264, 22.117], [6.766, 2.515, 23.214], [5.294, 9.512, 21.825], [7.267, 0.473, 17.493], [2.876, 2.626, 14.298], [7.119, 3.64, 17.189], [10.368, 5.829, 19.106], [10.484, 0.802, 20.002], [7.188, 4.565, 19.685], [0.363, 7.761, 23.642], [3.52, 7.236, 16.408], [5.618, 0.764, 23.639], [9.43, 7.758, 22.114], [5.611, 4.264, 23.646], [0.398, 7.634, 17.515], [4.184, 0.766, 22.113], [2.802, 7.76, 23.584], [6.762, 6.013, 23.217], [5.299, 2.516, 21.824], [3.46, 2.444, 19.16], [5.291, 6.015, 21.831], [1.685, 10.294, 19.866], [2.772, 9.511, 21.629], [1.789, 5.437, 19.597], [8.744, 4.786, 18.145], [9.093, 3.008, 19.253], [1.514, 9.508, 23.209], [9.077, 8.415, 16.886], [8.024, 9.511, 21.63], [0.163, 2.039, 18.289], [0.36, 4.259, 23.643], [9.435, 0.76, 22.112], [6.764, 9.512, 23.211], [4.934, 5.187, 14.043], [1.644, 8.253, 16.142], [1.51, 6.008, 23.213], [1.02, 8.653, 19.129], [7.36, 7.42, 16.159], [9.228, 5.525, 13.156], [7.728, 1.403, 15.055], [7.359, 2.72, 19.868], [10.268, 8.814, 12.898], [5.331, 9.428, 14.909], [2.751, 5.982, 15.104], [4.512, 1.626, 14.074], [4.048, 4.386, 19.839], [10.14, 0.664, 17.04], [1.113, 2.794, 13.722], [7.191, 9.199, 15.082], [10.143, 1.785, 14.156], [3.956, 8.169, 14.493], [4.457, 6.778, 13.32], [2.95, 6.728, 12.335], [10.286, 5.917, 16.545], [4.877, 0.571, 15.678], [5.446, 3.016, 15.052], [6.309, 4.095, 13.478], [1.589, 8.031, 13.717]]}, "structure_after_r2SCAN": {"cell_angstrom": [10.5, 10.5, 29.0], "elements": "O Si O O Si O O O O O O O Si Si O O Si Si O O Si O O O O O O Si Si O Si Si O Si Si Si O Si O O O Si Si O O O O O Si Si O O Si Si O O O O O O Si O O O O Si O O O O Si O O O O Hf O O Hf O O O O O O O Hf O O O O O O Hf O O O O Hf O O O Hf Hf O O Hf Hf O O O O O O O O Hf O Hf O Hf Hf O Hf O Hf O Hf O Hf Hf O Hf O O Hf O Hf Hf O O Hf O Hf Sm O Ga O Ga O Ga O O Ga O O O Ga O O O O Ga Sm", "tags": "11101010001001110000010010011111101100010101111100010010000101001011001012222211221111222121212211221211112221111112122212222121211121212221121111111111111111111111", "positions_angstrom": [[2.2, 5.3, 10.138], [2.018, 6.524, 11.143], [10.344, 1.392, 10.71], [10.174, 3.996, 5.353], [8.738, 2.145, 13.881], [6.128, 1.006, 5.831], [5.6, 1.487, 10.243], [4.032, 7.667, 8.454], [0.287, 7.834, 7.669], [8.171, 8.088, 8.019], [8.306, 1.791, 12.35], [9.475, 1.37, 5.744], [5.433, 10.312, 6.725], [2.92, 4.01, 9.539], [9.928, 8.505, 10.004], [8.229, 3.684, 13.959], [9.619, 8.668, 8.419], [2.504, 10.096, 6.987], [2.319, 4.42, 5.732], [2.261, 8.677, 6.185], [0.765, 8.012, 6.125], [6.776, 6.924, 10.03], [1.303, 0.606, 6.614], [10.314, 9.224, 5.514], [8.542, 7.322, 11.859], [5.412, 8.695, 6.408], [7.575, 3.194, 5.655], [0.699, 4.531, 16.057], [3.763, 10.259, 12.014], [4.175, 3.694, 10.512], [7.027, 6.759, 11.606], [8.804, 0.979, 11.04], [10.08, 4.012, 9.962], [4.936, 7.294, 7.15], [4.687, 2.35, 11.207], [0.561, 2.843, 10.581], [6.409, 2.52, 7.957], [6.594, 1.3, 9.019], [6.242, 6.45, 7.597], [1.854, 2.78, 9.593], [8.523, 5.543, 8.577], [9.438, 8.678, 11.567], [10.264, 0.127, 6.398], [8.05, 1.325, 9.658], [0.909, 3.395, 12.048], [3.485, 1.346, 11.63], [7.202, 5.206, 12.081], [2.473, 9.76, 12.764], [9.132, 2.937, 6.062], [0.816, 5.0, 5.985], [6.099, 10.469, 8.208], [2.087, 7.841, 10.21], [6.217, 2.586, 6.332], [9.75, 4.507, 8.451], [0.706, 6.478, 12.064], [9.269, 3.171, 7.666], [0.504, 5.069, 7.583], [4.152, 6.164, 6.274], [0.719, 6.55, 5.421], [4.13, 9.399, 10.666], [3.755, 4.588, 6.504], [2.103, 3.951, 16.568], [2.544, 9.824, 8.579], [3.454, 4.271, 8.068], [8.456, 9.957, 11.401], [7.463, 6.754, 8.59], [5.468, 2.705, 12.584], [5.981, 7.587, 12.463], [3.888, 0.28, 6.584], [4.923, 3.544, 6.006], [3.247, 8.678, 9.486], [9.679, 10.195, 7.861], [2.611, 6.623, 18.14], [3.081, 2.593, 21.579], [0.355, 2.585, 21.774], [4.485, 7.835, 22.069], [3.113, 0.836, 23.53], [8.365, 0.837, 23.531], [6.343, 1.922, 16.708], [5.617, 8.092, 16.482], [0.349, 6.082, 21.778], [8.359, 4.336, 23.545], [4.792, 5.568, 16.908], [4.992, 10.471, 13.147], [0.573, 4.386, 14.463], [10.148, 3.588, 16.92], [9.732, 4.332, 22.07], [3.109, 4.334, 23.54], [0.674, 0.83, 23.589], [8.227, 6.38, 14.707], [3.072, 6.079, 21.582], [6.062, 2.357, 19.005], [8.322, 6.079, 21.584], [5.931, 4.633, 18.262], [8.332, 2.595, 21.584], [0.355, 9.58, 21.77], [4.0, 0.741, 20.054], [4.544, 3.047, 17.338], [1.822, 2.584, 23.162], [8.362, 7.833, 23.535], [2.289, 1.198, 18.339], [5.92, 7.839, 23.599], [3.884, 4.222, 15.54], [8.774, 10.429, 16.211], [7.495, 6.174, 17.706], [1.865, 3.602, 19.239], [4.485, 4.336, 22.069], [7.074, 2.588, 23.166], [5.601, 9.584, 21.778], [7.507, 0.492, 17.509], [3.035, 2.631, 14.298], [7.362, 3.66, 17.172], [10.601, 5.897, 19.085], [10.766, 0.868, 19.976], [7.441, 4.627, 19.654], [0.67, 7.833, 23.594], [3.748, 7.273, 16.384], [5.925, 0.836, 23.592], [9.737, 7.831, 22.066], [5.918, 4.336, 23.598], [0.624, 7.686, 17.508], [4.491, 0.838, 22.066], [3.11, 7.832, 23.537], [7.069, 6.085, 23.17], [5.606, 2.588, 21.777], [3.723, 2.508, 19.14], [5.598, 6.087, 21.783], [1.956, 10.353, 19.815], [3.079, 9.583, 21.581], [2.026, 5.511, 19.586], [8.969, 4.847, 18.108], [9.368, 3.085, 19.237], [1.821, 9.58, 23.162], [9.312, 8.454, 16.862], [8.331, 9.583, 21.582], [0.436, 2.117, 18.245], [0.667, 4.331, 23.596], [9.742, 0.832, 22.064], [7.072, 9.584, 23.164], [5.096, 5.204, 14.037], [1.881, 8.324, 16.184], [1.818, 6.08, 23.166], [1.273, 8.696, 19.141], [7.596, 7.466, 16.108], [9.432, 5.45, 13.045], [7.9, 1.426, 15.097], [7.627, 2.785, 19.815], [10.32, 8.87, 12.872], [5.548, 9.448, 14.857], [2.935, 6.003, 15.112], [4.669, 1.635, 14.066], [4.335, 4.448, 19.823], [10.376, 0.719, 17.049], [1.272, 2.765, 13.704], [7.42, 9.254, 15.059], [10.286, 1.762, 14.16], [4.151, 8.194, 14.486], [4.613, 6.794, 13.313], [3.147, 6.724, 12.285], [10.586, 5.977, 16.51], [5.105, 0.585, 15.655], [5.633, 3.036, 15.037], [6.447, 4.088, 13.456], [1.683, 8.046, 13.738]]}, "notes_on_the_results": {"known_limit": "Where our DFT code holds a lanthanide's 4f shell in the core, it uses pslibrary's PAW files with an added f projector. That projector was set by agreement with VASP, so a repeat in VASP isn't wholly independent. "}, "run_times": ["melt and quench of 2 cells with the learned potential PET-MAD, 64 runs (164 atoms): 2,119 to 5,181 s each on 4 vCPUs (AMD EPYC, Intel Xeon).", "r²SCAN relaxation in our DFT code, 128 runs (164 atoms): 123 to 855 s each on 16 vCPUs (AMD EPYC, Intel Xeon).", "HSE06 single point in our DFT code, 4 runs (164 atoms): 440 to 937 s each on 16 vCPUs (AMD EPYC, Intel Xeon)."]}